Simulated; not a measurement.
{"formula": "La2Bi2Ti3O12", "space_group": "Fmm2", "property": "spontaneous polarisation and its reversal", "method": {"name": "r²SCAN, by the Berry phase along a path from a relaxed non-polar structure, at 0 K", "program": "The DFT code, with our own scripts for that structure, the path, the branch and the barrier", "known_error": "In our tests on 22 ferroelectric phases, the polarisation at 0 K was typically 28% from the one measured at finite temperature and usually too high, by half or more in all five with barriers under 5 meV per atom. At worst it was 6.6 times the measured one in SrBi₂Ta₂O₉ and 3.5 times in Sn₂P₂S₆, or 1.9 and 2.3 times other published values, which we took up only after seeing those misses. No measurement tests the barrier or the field."}, "notes": ["The polarisation is the change from the reference, a non-polar structure halfway to the reversed crystal, on the one branch that the Berry phase follows over 6 points of a path from there to the crystal, which are interpolated and not relaxed. It is the charge that this route carries, and one that moves other atoms, or turns whole molecules, can give another size or the opposite sign.", "The reference was relaxed with its symmetry held, and is given with its own axes, origin and order of sites.", "The shifts of the crystal's sites run from the reference to the crystal, and are measured from the mean of the O atoms.", "The reference is the top of the path. Another route could be easier.", "The ideal field comes from the path's steepest slope of the energy against the polarisation, with the whole crystal turning over at once. Real crystals switch at far lower fields, by moving the walls between domains, if they don't break down first.", "References were sought only in the crystal's primitive cell. An antipolar order that needs a larger cell wasn't tried, and could lie far lower, even below the crystal.", "Where a cation has a lone pair, as Pb, Bi and Sn can, r²SCAN can greatly overstate the polar distortion, as it did in PbTiO₃ and Sn₂P₂S₆.", "The values leave out spin–orbit coupling."], "values": {"spontaneous_polarisation_μC_per_cm2": 24.5, "switching_barrier_upper_bound_meV_per_atom": 3.3, "polar_well_depth_upper_bound_meV_per_atom": 3.3, "ideal_switching_field_upper_bound_MV_per_cm": 2.6, "its_components_along_the_axes_μC_per_cm2": {"c": 24.5}, "quanta_between_branches_μC_per_cm2": {"c": 35.7}, "shifts_along_the_polarisation_Å": {"La": -0.02, "Bi": 0.43, "Ti1": -0.03, "Ti2": -0.01, "O1": 0.23, "O2": -0.04, "O3": -0.09, "O4": -0.04, "O5": -0.03}, "reference_band_gap_eV": 2.59, "reference_energy_above_the_crystal_meV_per_atom": 3.3, "reference_structure": {"space_group": "I4/mmm", "cell": {"a": 3.824, "c": 32.896}, "sites": [["La", "4e", 0, 0, 0.4342], ["Bi", "4e", 0, 0, 0.2883], ["Ti", "2a", 0, 0, 0], ["Ti", "4e", 0, 0, 0.1293], ["O", "4c", 0, 0.5, 0], ["O", "4d", 0, 0.5, 0.25], ["O", "4e", 0, 0, 0.0588], ["O", "4e", 0, 0, 0.183], ["O", "8g", 0, 0.5, 0.1164]]}}, "structure": {"cell": {"a": 5.429, "b": 33.075, "c": 5.439}, "sites": [["La", "8c", 0, 0.0651, 0], ["Bi", "8c", 0, 0.2115, 0.0832], ["Ti", "4a", 0, 0, 0.4989], ["Ti", "8c", 0, 0.1274, 0.5019], ["O", "8b", 0.25, 0.25, 0.2968], ["O", "8c", 0, 0.0583, 0.4973], ["O", "8c", 0, 0.181, 0.4877], ["O", "8d", 0.2509, 0, 0.7464], ["O", "16e", 0.2497, 0.115, 0.2479]], "relaxed_in": "r²SCAN", "starting_structure": "a calculated one from the Alexandria database"}, "ground_state": {"method": "r²SCAN", "program": "dft", "energy_above_hull_meV_per_atom": 0, "magnetic_order": "none"}, "notes_on_the_results": {"notes": ["The path has a gap at every point that was calculated.", "The remaining notes are on the crystal's structure and ground state.", "Without spin–orbit coupling, a wide gap in r²SCAN of an oxide of Bi is typically within about 10% of the measured edge of absorption."]}, "run_times": {"this_property": ["r²SCAN relaxation (19 atoms, 49 k-points, 10 steps): 28 s on 4 vCPUs (AMD EPYC).", "r²SCAN relaxation (19 atoms, 200 k-points, 2 steps): 8 s on 16 vCPUs (Intel Xeon).", "r²SCAN single point with band energies, 2 runs (19 atoms, 49 k-points): 13 s (bands at 14 k-points) and 18 s (bands at 44 k-points) on 4 vCPUs (AMD EPYC).", "r²SCAN single point with Berry-phase polarisation (19 atoms, 7×7×7 k-mesh): 1.7 min on 4 vCPUs (AMD EPYC).", "r²SCAN single point with Berry-phase polarisation, 5 runs (19 atoms, 7×7×7 k-mesh): 60 to 99 s each on 16 vCPUs, summing to 6.7 min.", "Together these used 2.0 vCPU-hours."]}}